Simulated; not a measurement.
{"formula": "AgAlSiSe4", "space_group": "I-4", "property": "dielectric response", "method": {"name": "r²SCAN perturbation theory for the field, and r²SCAN+rVV10 finite displacements for the vibrations, at 0 K", "program": "dft", "known_error": "In our tests against measurements, in r²SCAN, electronic permittivities over 5, in transition metals' compounds, were typically 16% too high (12 crystals), and static ones under 20 in those compounds were 13% off (10, mostly measured at room temperature)."}, "notes": ["The indices and the reflectance, at normal incidence, hold well below the gap and above the vibrations, and the polarisability is by Clausius and Mossotti's relation. A single permittivity is a mean over directions, and the single index and the reflectance follow from the mean electronic permittivity. The principal indices are listed lowest first, and the birefringence is their spread.", "Tensors have x along a and y in the plane of a and b, and a Born tensor is that of the atom at its site's listed position, with a row for each direction of the field.", "The listed frequencies are harmonic, at Γ and transverse, with each degenerate set given once. Stability away from Γ wasn't calculated.", "The static permittivity is for a cell that keeps its shape, so it leaves out any part from a piezoelectric strain.", "The remaining notes are on the crystal's structure and ground state.", "r²SCAN+rVV10 puts Cu's and Ag's filled d levels too high, so such a compound's gap is typically 0.6 to 1.1 eV too narrow, and can close."], "structure": {"cell": {"a": 5.92, "c": 9.968}, "sites": [["Ag", "2a", 0, 0, 0], ["Al", "2b", 0, 0, 0.5], ["Si", "2c", 0, 0.5, 0.25], ["Se", "8g", 0.2218, 0.2445, 0.3605]], "relaxed_in": "r²SCAN+rVV10", "starting_structure": "a calculated one, made by putting other elements into a structure from the Materials Project or the Crystallography Open Database and relaxing it with the learned potential PET-OMat"}, "values": {"static_permittivity": 8.23, "electronic_permittivity": 5.97, "ionic_permittivity": 2.26, "refractive_index": 2.44, "principal_refractive_indices": [2.436, 2.446, 2.446], "birefringence": 0.01, "reflectance_below_the_gap": 0.176, "electronic_polarisability_Å3_per_formula_unit": 26.0, "static_permittivity_tensor": [[8.26, 0, 0], [0, 8.26, 0], [0, 0, 8.16]], "electronic_permittivity_tensor": [[5.98, 0, 0], [0, 5.98, 0], [0, 0, 5.94]], "born_charges_e": [{"site": "Ag", "mean": 1.05, "tensor": [[1.14, 0.04, 0], [-0.04, 1.14, 0], [0, 0, 0.89]]}, {"site": "Al", "mean": 2.63, "tensor": [[2.62, -0.77, 0], [0.77, 2.62, 0], [0, 0, 2.64]]}, {"site": "Si", "mean": 2.74, "tensor": [[2.7, 0.27, 0], [-0.27, 2.7, 0], [0, 0, 2.8]]}, {"site": "Se", "mean": -1.6, "tensor": [[-1.34, 0.06, -0.09], [-0.17, -1.89, 0.73], [-0.26, 0.75, -1.58]]}], "infrared_active_frequencies_cm-1": [48, 72, 120, 143, 165, 179, 338, 347, 376, 427], "permittivity_that_each_adds": [0.44, 0.0, 0.08, 0.13, 0.09, 0.09, 0.52, 0.61, 0.01, 0.3], "other_optical_frequencies_cm-1": [128, 180, 228], "highest_polar_longitudinal_frequency_cm-1": 447}, "ground_state": {"method": "r²SCAN+rVV10", "program": "dft", "energy_above_hull_meV_per_atom": 6, "magnetic_order": "none"}, "notes_on_the_results": {"notes": ["Of the 2.26 that the ions add to the mean permittivity, 0.61 comes from the vibration at 347 cm⁻¹ (kinetic energy 75% Al and 22% Se), 0.52 from that at 338 cm⁻¹ (43% Al, 31% Se and 26% Si) and 0.44 from that at 48 cm⁻¹ (56% Se and 40% Ag). The polar vibrations' mean frequency, weighted by what each adds and taken over inverse squares, is 101 cm⁻¹.", "The lowest optical vibration's kinetic energy is 56% Se and 40% Ag, and the highest one's 80% Si and 15% Se."]}, "run_times": {"this_property": ["r²SCAN+rVV10 finite-difference Γ-point phonons with their ground state (7 atoms, 5×5×5 k-mesh): 76 s on 16 vCPUs (Intel Xeon).", "r²SCAN DFPT permittivity and Born charges with their ground state (7 atoms, 5×5×5 k-mesh, further k-points of its own for the field's response): 34 s on 4 vCPUs (Intel Xeon 6975P-C).", "Together these used 23 vCPU-minutes."]}}